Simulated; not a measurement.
{"formula": "SrV2O6", "space_group": "P-31m", "property": "elastic stiffness", "method": {"name": "r²SCAN, from the stresses under strains of about 1% with the atoms relaxed, at 0 K", "program": "dft", "known_error": "In our tests of r²SCAN on semiconductors and insulators without moments, the bulk modulus was typically 6% from the measured one (167 crystals), and the shear modulus 4%, mostly too high (57)."}, "notes": ["The constants are the independent ones, in Voigt's notation, with x along a and y in the plane of a and b.", "The first three moduli are a polycrystal's, as Hill's means of Reuss's and Voigt's bounds, and they give the sound speeds and the Debye temperature. The hydrostatic bulk modulus is a single crystal's, in the limit of zero pressure. The minimum conductivity is Cahill's estimate of what vibrations alone would carry in the same solid fully disordered, at high temperature, and isn't the crystal's.", "An elastically stable crystal can still have unstable vibrations.", "The remaining notes are on the crystal's structure and ground state.", "The gap in r²SCAN is typically 20 to 30% too narrow, by our tests."], "caution": "Some of these results are doubtful; see the notes after them.", "values": {"bulk_modulus_GPa": 110, "shear_modulus_GPa": 32.4, "young_modulus_GPa": 88.6, "poisson_ratio": 0.37, "elastically_stable": true, "elastic_constants_GPa": {"C11": 230, "C12": 141, "C13": 59.3, "C33": 117, "C44": 35.3, "C15": 29.2}, "density_g_per_cm3": 4.15, "hydrostatic_bulk_modulus_GPa": 98.9, "bulk_modulus_bounds_GPa": [98.9, 122], "shear_modulus_bounds_GPa": [20.6, 44.2], "universal_anisotropy_index": 6.0, "bulk_over_shear_modulus": 3.4, "young_moduli_along_x_y_z_GPa": [72.3, 72.3, 98.1], "linear_compressibilities_along_x_y_z_per_TPa": [1.59, 1.59, 6.94], "longitudinal_sound_speed_km_per_s": 6.08, "transverse_sound_speed_km_per_s": 2.79, "mean_sound_speed_km_per_s": 3.15, "debye_temperature_K": 402, "minimum_lattice_thermal_conductivity_W_per_m_K": 1.2}, "structure": {"cell": {"a": 4.973, "c": 5.33}, "sites": [["Sr", "1a", 0, 0, 0], ["V", "2d", "1/3", "2/3", 0.5], ["O", "6k", 0.3969, 0, 0.2993]], "relaxed_in": "r²SCAN", "starting_structure": "a calculated one from the Open Quantum Materials Database"}, "ground_state": {"method": "r²SCAN", "program": "dft", "energy_above_hull_meV_per_atom": 80, "magnetic_order": "none"}, "notes_on_the_results": {"notes": ["The crystal is so anisotropic that its polycrystal's shear modulus, and what follows from that, is only a rough guide.", "The remaining notes are on the crystal's structure and ground state.", "The crystal lies 80 meV per atom above another structure of this formula, a measured one (COD 1540209) in space group Pnma."]}, "run_times": {"this_property": ["r²SCAN relaxation in a fixed cell for the elastic constants, 4 runs (9 atoms, 6×6×6 k-mesh): from 9 s to 12 s (both of those: 5 steps) on 16 vCPUs (AMD EPYC), summing to 41 s.", "r²SCAN relaxation in a fixed cell for the elastic constants (9 atoms, 6×6×6 k-mesh, 1 step): 8 s on 4 vCPUs (AMD EPYC).", "Together these used 11 vCPU-minutes."]}}